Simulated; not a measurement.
{"title": "Surface group's replacement, on GaN(10-10), with one NH₂ on each top Ga and one H on each top N: H₂S replaces a surface NH₂ with SH, releasing NH₃", "sort": "surface group's replacement", "process": "Steps of this sort occur in a surface's treatment before or during atomic layer deposition. These molecules and this surface are one of many combinations that were calculated for comparison, and need not be a working process.", "equation": "NH₂* + H₂S → SH* + NH₃", "notation": "A star marks what is bound to the surface.", "surface": "GaN(10-10), with one NH₂ on each top Ga and one H on each top N", "molecules": ["H₂S, hydrogen sulfide", "NH₃, ammonia"], "series": [{"series": "on several surfaces: H₂S replaces a surface NH₂ with SH, releasing NH₃", "what_changes": "the surface", "here": "GaN(10-10), with one NH₂ on each top Ga and one H on each top N"}, {"series": "on GaN(10-10), with one NH₂ on each top Ga and one H on each top N: HY replaces a surface NH₂ with Y, releasing NH₃", "what_changes": "the molecule HY", "here": "H₂S"}], "method": {"slab": "The slab was cut from the bulk crystal, with 4 bilayers and the same ending on its back. That and the lowest 2 bilayers are held. The best arrangements from annealing with the learned potential PET-MAD-S were at most 0.01 eV lower in DFT. The cell has r²SCAN+rVV10's own lattice constants. For this record DFT relaxed all but the 72 held atoms of the slab's 144 (Ga₄₈N₆₀H₃₆), in a periodic cell of 10.85 by 10.35 Å at 118° (0.99 nm²) that is 30 Å high.", "dft": "Plane-wave PAW DFT in our DFT code, with a cutoff of 510 eV (around which the plane waves fade out), the Γ point alone, Gaussian smearing of 0.01 eV and a dipole correction. Each gas is one molecule in a box, at the same cutoff. Structures were converged on r²SCAN+rVV10's own forces, to 0.03 eV/Å unless a doubt says otherwise, by our optimiser, in which a learned potential only chooses the next point. Each energy is then a single point with a search for lower electronic states, magnetic ones included. The values in HSE06-D3(BJ), rev-vdW-DF2, RPBE and ωB97M-V are such single points on r²SCAN+rVV10's structures, and not those methods' own minima or saddles. RPBE has no dispersion term, so can put a state that dispersion binds, as it does a large adsorbed molecule, far too high.", "search": "Paths were searched with the potential PET-MAD (PET-MAD-S 1.6, learned from r²SCAN without spin), with D3(BJ) added. From 2 choices of reacting atoms it relaxed 208 poses with the bonds half made, tried to climb from 27 of them to saddles, and drove the bonds from 20 other starts, and found 11 paths, repeats included. The choices were of these sorts: in place of an NH₂ bonded to one Ga, with the molecule's hydrogen going straight to the NH₂; in place of an NH₂ bonded to one Ga, with the molecule's proton passed on by an NH₂ bonded to one Ga. A second learned potential made 138 further searches for saddles and relaxed 200 poses of the adsorbed gas. 3 of the lowest paths were then tried in DFT. The record gives one that runs downhill from the gas if there is one, and otherwise the lowest, preferring those without side reactions. Each saddle has a negative curvature in DFT, and was followed down on both sides. A lower path, or another reaction altogether, may exist. Any barrier between the gas and the path's start wasn't searched for in DFT.", "zero_point_terms": "They are harmonic, from the vibrations of 11 atoms at and around the reacting bonds, with all the others held. Each is for r²SCAN+rVV10's own states, and needn't suit a method whose value is between others.", "warnings": "The optimiser's points go through the program's interface for dynamics, which can warn of a trajectory's energy whenever the search jumps to an unrelated structure. A real change of electronic state at a given structure shows against its single point, and is then listed as a doubt."}, "known_errors": ["This sort of step hasn't been checked against measurements. Where 17 of our saddles' energies from the gas were set against experiments, mostly for small molecules on silicon and metals, r²SCAN+rVV10 was off by 0.38 eV on average (70% of their mean size), and too low in 16. On the same structures the error was 0.30 eV (55%) in rev-vdW-DF2, 0.28 eV (51%) in RPBE.", "In 97 random steps of this kind, searched with one potential, a second search with twice the tries found a path more than 0.1 eV lower, or one with no barrier, in 16, where barriers averaged 0.9 eV. Three slower ones hadn't ended, and neither search can find a mechanism that wasn't among its routes.", "On our structures, mostly of non-metals, VASP's single points repeated 133 of r²SCAN+rVV10's barriers to 0.008 eV on average (1% of their mean size), and 159 reaction energies to 0.012 eV (1%). A finer k-mesh moved such values by under 0.01 eV on average (under 1%), and by 0.17 eV at most.", "Energies are electronic ones, extrapolated to no smearing, with no zero-point, thermal or entropy terms and no spin–orbit coupling. They hold for this slab and coverage, and the slab's size wasn't varied for this case."], "doubts": ["Some of these results are doubtful; see the notes after them."], "reacting_bonds": {"site_and_mechanism": "in place of an NH₂ bonded to one Ga, with the molecule's hydrogen going straight to the NH₂", "bonds_to_form": ["H146–N109", "Ga89–S145"], "bonds_to_break": ["S145–H146"], "bonds_free_to_break_or_stay": ["Ga89–N109"]}, "outcome": "One saddle was found on the path.", "values": [{"quantity": "barrier, for a later part of the step", "definition": "The energy of the saddle less that of the path's start.", "eV": {"r²SCAN+rVV10": 1.05, "HSE06-D3(BJ)": 1.09, "rev-vdW-DF2": 1.05, "RPBE": 1.15, "ωB97M-V": 0.98}, "agreement": "The slab's 4 methods with dispersion span 0.11 eV, or 10% of r²SCAN+rVV10's value.", "zero_point_term_to_add_eV": {"r²SCAN+rVV10": 0.02}}, {"quantity": "saddle's energy from the gas, for a later part of the step", "definition": "The energy of the saddle less that of the reactants apart. It's negative where the saddle lies below the gas's level.", "eV": {"r²SCAN+rVV10": 0.36, "HSE06-D3(BJ)": 0.31, "rev-vdW-DF2": 0.45, "RPBE": 1.06, "ωB97M-V": 0.41}, "agreement": "The slab's 4 methods with dispersion agree on the sign, and span 0.14 eV, or 39% of r²SCAN+rVV10's value. RPBE, without dispersion, has the same sign as r²SCAN+rVV10.", "zero_point_term_to_add_eV": {"r²SCAN+rVV10": 0.17}}, {"quantity": "reverse barrier, for a part of the step", "definition": "The energy of the saddle less that of the path's end.", "eV": {"r²SCAN+rVV10": 1.27, "HSE06-D3(BJ)": 1.32, "rev-vdW-DF2": 1.26, "RPBE": 1.38, "ωB97M-V": 1.26}, "agreement": "The slab's 4 methods with dispersion span 0.06 eV, or 5% of r²SCAN+rVV10's value.", "zero_point_term_to_add_eV": {"r²SCAN+rVV10": 0.02}}, {"quantity": "adsorption energy", "definition": "The energy of the adsorbed complex less that of the reactants apart. It's negative where the gas binds, before it reacts. Only places near the reacting sites were searched.", "eV": {"r²SCAN+rVV10": -0.41, "HSE06-D3(BJ)": -0.45, "rev-vdW-DF2": -0.35, "RPBE": 0.03, "ωB97M-V": -0.34}, "agreement": "The slab's 4 methods with dispersion agree on the sign, and span 0.11 eV, or 27% of r²SCAN+rVV10's value.", "zero_point_term_to_add_eV": {"r²SCAN+rVV10": 0.06}}, {"quantity": "reaction energy", "definition": "The energy of the products apart less that of the reactants apart. It's negative where the step releases energy. The surface after was relaxed from this path's end, and may not be in its lowest form.", "eV": {"r²SCAN+rVV10": -0.52, "HSE06-D3(BJ)": -0.64, "rev-vdW-DF2": -0.49, "RPBE": -0.44, "ωB97M-V": -0.41}, "agreement": "The slab's 4 methods with dispersion agree on the sign, and span 0.23 eV, or 44% of r²SCAN+rVV10's value. RPBE, without dispersion, has the same sign as r²SCAN+rVV10.", "zero_point_term_to_add_eV": {"r²SCAN+rVV10": 0.07}}, {"quantity": "reaction energy to the lowest product found", "definition": "The same equation's energy, to the lowest product of a separate search over sites and conformers, which a learned potential proposed and DFT relaxed. No path to that product was calculated. This case's series take this value. Its route or site, before it relaxed: in place of an NH₂ bonded to one Ga, with the molecule's hydrogen going straight to the NH₂. In it Ga89 is bonded to N83, N80, N95 and S145; S145 is bonded to H147 and Ga89.", "eV": {"r²SCAN+rVV10": -0.68, "HSE06-D3(BJ)": -0.79, "rev-vdW-DF2": -0.65, "RPBE": -0.58, "ωB97M-V": -0.62}, "agreement": "The slab's 4 methods with dispersion agree on the sign, and span 0.17 eV, or 25% of r²SCAN+rVV10's value. RPBE, without dispersion, has the same sign as r²SCAN+rVV10."}, {"quantity": "reaction energy before anything leaves", "definition": "The energy of the path's end less that of the reactants apart.", "eV": {"r²SCAN+rVV10": -0.91, "HSE06-D3(BJ)": -1.01, "rev-vdW-DF2": -0.81, "RPBE": -0.32, "ωB97M-V": -0.85}, "agreement": "The slab's 4 methods with dispersion agree on the sign, and span 0.20 eV, or 22% of r²SCAN+rVV10's value. RPBE, without dispersion, has the same sign as r²SCAN+rVV10.", "zero_point_term_to_add_eV": {"r²SCAN+rVV10": 0.16}}, {"quantity": "desorption energy of what leaves", "definition": "The energy of the products apart less that of the path's end. It includes the surface's relaxation afterwards, and no barrier to it was searched for.", "eV": {"r²SCAN+rVV10": 0.39, "HSE06-D3(BJ)": 0.37, "rev-vdW-DF2": 0.32, "RPBE": -0.12, "ωB97M-V": 0.44}, "agreement": "The slab's 4 methods with dispersion agree on the sign, and span 0.12 eV, or 31% of r²SCAN+rVV10's value. RPBE, without dispersion, has the opposite sign to r²SCAN+rVV10.", "zero_point_term_to_add_eV": {"r²SCAN+rVV10": -0.09}}], "notes": ["No rate is given, since the barrier or the vibrations that were calculated don't support one."], "states": {"about": "All of these are r²SCAN+rVV10's, unless a key names another method. An atom's number is its place in the cell, and a bonded neighbour is any atom within about 1.3 times the sum of the covalent radii, which at a saddle can be a mere contact. Energies count from the surface before the step, with any arriving gas far away. An imaginary wavenumber is from DFT's curvature along a direction that the optimiser's model gave, so its size is a lower limit. Stiff vibrations are the harmonic ones above 1300 cm⁻¹, of the atoms around the reacting bonds alone. A slab's gap and edges are those of the whole thin slab at its k-points, surface states and underside included, so they aren't the material's own. Where a molecule has no bound empty level, its LUMO is a state of its box. The dipole is the whole cell's, and is positive where its positive end is on top.", "in_order": [{"state": "the surface before the step", "is": "a minimum", "lengths_Å": {"Ga89–N109": 1.89}, "stiff_vibrations_per_cm": [1580, 3357, 3431, 3542], "bonded_neighbours_Å": {"Ga89": "N109 1.89, N83 1.95, N80 1.96, N95 1.96", "N109": "H110 1.01, H111 1.02, Ga89 1.89"}, "bader_charges_e": {"Ga89": 1.69, "N109": -1.31}, "gap_eV": {"r²SCAN+rVV10": 2.59, "HSE06-D3(BJ)": 3.58}, "band_edges_from_the_vacuum_eV": {"r²SCAN+rVV10": {"highest_filled": -5.07, "lowest_empty": -2.48}, "HSE06-D3(BJ)": {"highest_filled": -5.7, "lowest_empty": -2.12}}, "dipole_e_Å": 0.32}, {"state": "the arriving gas", "is": "a molecule of H₂S", "lengths_Å": {"S145–H146": 1.34}, "stiff_vibrations_per_cm": [2703, 2716], "bonded_neighbours_Å": {"S145": "H147 1.34, H146 1.34", "H146": "S145 1.34"}, "bader_charges_e": {"S145": 0.05, "H146": -0.03}, "homo_lumo_gap_eV": {"r²SCAN+rVV10": 6.17, "HSE06-D3(BJ)": 6.44}}, {"state": "the adsorbed complex", "is": "a minimum off the path, the lowest that was found with the gas whole, which may lie at another site", "energy_eV": -0.41, "lengths_Å": {"S145–H146": 1.34, "H147–N106": 1.98, "S145–H104": 2.71}, "stiff_vibrations_per_cm": [1579, 2233, 2667, 3362, 3428, 3538], "bonded_neighbours_Å": {"H104": "N103 1.02", "N106": "H108 1.02, H107 1.02, Ga88 1.90", "S145": "H146 1.34, H147 1.38", "H146": "S145 1.34", "H147": "S145 1.38"}, "bader_charges_e": {"H104": 0.37, "N106": -1.3, "S145": -0.14, "H146": -0.01, "H147": 0.11, "sum over the atoms from the gas": -0.05}, "gap_eV": {"r²SCAN+rVV10": 2.6, "HSE06-D3(BJ)": 3.59}, "dipole_e_Å": 0.07}, {"state": "the path's start", "is": "a minimum", "energy_eV": -0.69, "lengths_Å": {"H146–N109": 1.06, "Ga89–S145": 3.85, "S145–H146": 2.11, "Ga89–N109": 1.98}, "stiff_vibrations_per_cm": [1327, 1584, 1641, 2698, 2735, 3186, 3239, 3419], "bonded_neighbours_Å": {"Ga89": "N83 1.92, N80 1.92, N95 1.93, N109 1.98", "N109": "H111 1.02, H110 1.03, H146 1.06, Ga89 1.98", "S145": "H147 1.34", "H146": "N109 1.06"}, "bader_charges_e": {"Ga89": 1.7, "N109": -1.26, "S145": -0.64, "H146": 0.46, "sum over the atoms from the gas": -0.24}, "gap_eV": {"r²SCAN+rVV10": 2.12, "HSE06-D3(BJ)": 2.93}, "dipole_e_Å": -0.12}, {"state": "the saddle", "is": "a saddle", "energy_eV": 0.36, "lengths_Å": {"H146–N109": 1.01, "Ga89–S145": 2.52, "S145–H146": 2.52, "Ga89–N109": 2.47}, "angles_deg": {"S145–H146–N109": 105, "Ga89–N109–H146": 93, "H146–S145–Ga89": 65, "N109–Ga89–S145": 73}, "imaginary_wavenumber_per_cm": 134, "stiff_vibrations_per_cm": [1585, 1658, 2660, 3415, 3428, 3537, 3558], "bonded_neighbours_Å": {"Ga89": "N83 1.96, N95 1.99, N80 1.99, N109 2.47, S145 2.52", "N109": "H146 1.01, H110 1.02, H111 1.02, Ga89 2.47", "S145": "H147 1.34, Ga89 2.52", "H146": "N109 1.01"}, "bader_charges_e": {"Ga89": 1.65, "N109": -1.12, "S145": -0.52, "H146": 0.4}, "gap_eV": {"r²SCAN+rVV10": 2.57, "HSE06-D3(BJ)": 3.56}, "dipole_e_Å": 0.26}, {"state": "the path's end", "is": "a minimum", "energy_eV": -0.91, "lengths_Å": {"H146–N109": 1.02, "Ga89–S145": 2.26, "S145–H146": 3.16, "Ga89–N109": 4.46}, "stiff_vibrations_per_cm": [1654, 1696, 2584, 3313, 3472, 3485, 3564], "bonded_neighbours_Å": {"Ga89": "N83 1.94, N80 1.94, N95 1.96, S145 2.26", "N109": "H111 1.01, H110 1.02, H146 1.02", "S145": "H147 1.35, Ga89 2.26", "H146": "N109 1.02"}, "bader_charges_e": {"Ga89": 1.59, "N109": -1.14, "S145": -0.56, "H146": 0.41}, "gap_eV": {"r²SCAN+rVV10": 2.6, "HSE06-D3(BJ)": 3.6}, "dipole_e_Å": 0.24}, {"state": "the surface after the step", "is": "a minimum", "lengths_Å": {"Ga89–S145": 2.24}, "stiff_vibrations_per_cm": [2009, 3418], "bonded_neighbours_Å": {"Ga89": "N83 1.94, N80 1.96, N95 1.96, S145 2.24", "S145": "H147 1.40, Ga89 2.24"}, "bader_charges_e": {"Ga89": 1.58, "S145": -0.72}, "gap_eV": {"r²SCAN+rVV10": 2.6, "HSE06-D3(BJ)": 3.59}, "band_edges_from_the_vacuum_eV": {"r²SCAN+rVV10": {"highest_filled": -5.44, "lowest_empty": -2.84}, "HSE06-D3(BJ)": {"highest_filled": -6.07, "lowest_empty": -2.48}}, "dipole_e_Å": 0.12}, {"state": "the leaving gas", "is": "a molecule of NH₃", "lengths_Å": {"H146–N109": 1.01}, "stiff_vibrations_per_cm": [1670, 1670, 3472, 3593, 3594], "bonded_neighbours_Å": {"N109": "H110 1.01, H146 1.01, H111 1.01", "H146": "N109 1.01"}, "bader_charges_e": {"N109": -1.05, "H146": 0.35}, "homo_lumo_gap_eV": {"r²SCAN+rVV10": 6.23, "HSE06-D3(BJ)": 6.76}}]}, "structures": {"about": "Positions in Å of the reacting groups and the atoms that hold them, with the vacuum along +z. The slab is periodic in its plane, so two bonded atoms may be printed a cell apart. The minima and saddles are r²SCAN+rVV10's.", "the path's start": "N80 9.93 1.72 16.61; N83 7.12 0.19 16.61; Ga89 8.23 1.50 17.46; N95 7.31 3.20 17.47; N109 8.52 0.99 19.36; H110 9.52 1.10 19.61; H111 8.15 0.06 19.56; S145 6.13 2.61 20.49; H146 7.91 1.63 19.94; H147 6.41 3.21 21.66", "the saddle": "N80 9.86 1.72 16.71; N83 7.14 0.21 16.70; Ga89 8.17 1.51 17.74; N95 7.30 3.27 17.37; N109 9.43 0.46 19.57; H110 10.41 0.19 19.61; H111 8.85 -0.26 20.01; S145 6.98 2.08 19.89; H146 9.36 1.28 20.16; H147 7.25 1.21 20.88", "the path's end": "N80 9.91 1.71 16.64; N83 7.13 0.21 16.64; Ga89 8.21 1.52 17.57; N95 7.28 3.24 17.43; N109 10.90 -0.56 20.45; H110 11.71 -1.15 20.28; H111 10.75 -0.55 21.45; S145 8.21 1.45 19.83; H146 11.16 0.39 20.17; H147 8.98 0.36 20.01"}, "notes_on_the_results": {"doubts": ["At the path's start S145–H146 parted already. No saddle was located for that, and one may lie higher.", "The barrier counts from the path's start, in which a bond has already changed, and which lies 0.28 eV below the whole adsorbed gas."]}, "run_times": ["search for the step's paths with the learned potential PET-MAD and D3(BJ) (147 atoms): 6,157 s on 16 vCPUs (AMD EPYC).", "first guesses at the step's saddles with the learned potential PET-MAD and D3(BJ) (147 atoms): 552 s on 16 vCPUs (AMD EPYC).", "searches for saddles and their ends with a learned potential, and not DFT, 3 runs (147 atoms): 9 to 369 s each on one shared H100.", "turning groups about their bonds, with no energies: 4 s on 4 vCPUs (AMD EPYC).", "relaxations with a learned potential, and not DFT, 2 runs (143 to 147 atoms): 24 to 39 s each on one shared H100.", "checks of the proposed structures with the learned potential PET-MAD and D3(BJ), 2 runs (147 atoms): 31 to 182 s each on 8 vCPUs (AMD EPYC, Intel Xeon).", "r²SCAN+rVV10 relaxation in our DFT code, with the learned potential PET-MAD choosing the steps, 10 runs (143 to 147 atoms): 39 to 253 s each on 16 vCPUs (AMD EPYC, Intel Xeon).", "r²SCAN+rVV10 single point in our DFT code, with a search for lower electronic states, 13 runs (143 to 147 atoms): 43 to 113 s each on 16 vCPUs (AMD EPYC, Intel Xeon).", "r²SCAN+rVV10 relaxation of a molecule in our DFT code, with the learned potential PET-MAD choosing the steps, 2 runs (3 to 4 atoms): 27 to 44 s each on 8 vCPUs (AMD EPYC, Intel Xeon).", "r²SCAN+rVV10 single point of a molecule in our DFT code, with a search for lower electronic states, 2 runs (3 to 4 atoms): 26 to 44 s each on 8 vCPUs (AMD EPYC, Intel Xeon).", "r²SCAN+rVV10 search for saddles and their ends in our DFT code, with the learned potential PET-MAD choosing the steps (147 atoms): 552 s on 16 vCPUs (AMD EPYC).", "search for the lowest product with the learned potential PET-MAD and D3(BJ) (147 atoms): 339 s on 16 vCPUs (Intel Xeon).", "rev-vdW-DF2 single point in our DFT code, with a search for lower electronic states, 3 runs (143 to 147 atoms): 48 to 79 s each on 16 vCPUs (AMD EPYC, Intel Xeon).", "RPBE single point in our DFT code, with a search for lower electronic states, 3 runs (143 to 147 atoms): 27 to 35 s each on 16 vCPUs (AMD EPYC).", "HSE06-D3(BJ) single point in our DFT code, with a search for lower electronic states (143 atoms): 193 s on 16 vCPUs (AMD EPYC).", "ωB97M-V single point in our DFT code, with a search for lower electronic states (143 atoms): 660 s on 16 vCPUs (AMD EPYC).", "rev-vdW-DF2 single point of a molecule in our DFT code, with a search for lower electronic states, 2 runs (3 to 4 atoms): 40 to 54 s each on 8 vCPUs (Intel Xeon).", "RPBE single point of a molecule in our DFT code, with a search for lower electronic states, 2 runs (3 to 4 atoms): 26 to 31 s each on 8 vCPUs (Intel Xeon).", "HSE06-D3(BJ) single point of a molecule in our DFT code, with a search for lower electronic states, 2 runs (3 to 4 atoms): 26 to 44 s each on 8 vCPUs (Intel Xeon).", "ωB97M-V single point of a molecule in our DFT code, with a search for lower electronic states, 2 runs (3 to 4 atoms): 88 to 105 s each on 8 vCPUs (Intel Xeon).", "HSE06-D3(BJ) single point in our DFT code, with a search for lower electronic states (144 atoms): 19 s on one H200.", "ωB97M-V single point in our DFT code, with a search for lower electronic states (144 atoms): 28 s on one H200.", "rev-vdW-DF2 single points on 4 structures in our DFT code, with a search for lower electronic states (147 atoms): 228 s on 16 vCPUs (Intel Xeon).", "RPBE single points on 4 structures in our DFT code, with a search for lower electronic states (147 atoms): 180 s on 16 vCPUs (Intel Xeon).", "HSE06-D3(BJ) single points on 4 structures in our DFT code, with a search for lower electronic states (147 atoms): 866 s on 16 vCPUs (Intel Xeon).", "ωB97M-V single points on 4 structures in our DFT code, with a search for lower electronic states (147 atoms): 2,927 s on 16 vCPUs (AMD EPYC).", "r²SCAN+rVV10 force constants by finite differences in our DFT code, 6 runs (143 to 147 atoms): 285 to 952 s each on 16 vCPUs (AMD EPYC, Intel Xeon).", "r²SCAN+rVV10 force constants by finite differences in our DFT code, 2 runs (3 to 4 atoms): 85 to 115 s each on 8 vCPUs (Intel Xeon).", "HSE06-D3(BJ) single point in our DFT code, with a search for lower electronic states (147 atoms): 20 s on one H100.", "ωB97M-V single point in our DFT code, with a search for lower electronic states (147 atoms): 46 s on one H100."]}